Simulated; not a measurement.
{"formula": "PdPt4Zn2", "space_group": "R-3m", "property": "optical response and colour of a metal", "method": {"name": "r²SCAN", "program": "dft", "known_error": "In our tests on 21 metals, its reflectance near 633 nm missed the measured one by 4 percentage points in the median, but by 19 to 28 in copper, TiN and AuAl₂, and in an earlier test by 38 in VN."}, "notes": ["The spectrum is that of independent particles, without local fields or spin–orbit coupling. The free electrons' damping isn't calculated, but taken as 0.1 eV. The transitions between bands are smeared by 0.1 eV, and their lifetimes, which would smooth peaks and dips, are left out.", "A reflectance is a flat surface's at normal incidence, and the colour is that of its mirror reflection in daylight. They and ε are means over polarisations. The film is free-standing and has that mean ε, and the sunlight is AM1.5G. The sphere is far smaller than the wavelength, and a value for a range is a mean over photon energy.", "The lowest plasmon is taken as the first energy at which ε₁ rises through zero with an ε₂ under 2, or under 5 if that zero is sharp. The strongest peak of energy loss can lie far higher. Over 8 eV ε₁ often grazes zero, so the plasmon can be many eV wide, and another zero could have counted. Its energy hasn't been tested against measurement."], "values": {"unscreened_plasma_energy_of_free_electrons_eV": 6.45, "least_unscreened_plasma_energy_over_polarisations_eV": 3.45, "polarisation_of_plasmon_and_onset": "across c", "lowest_plasmon_eV": 22.84, "interband_onset_eV": null, "reflectance_percent": {"450 nm": 58, "550 nm": 63, "633 nm": 68, "650 nm": 69}, "permittivity_at_633_nm": {"ε1": -11, "ε2": 19}, "interband_ε2": {"0.5 eV": 55, "0.75 eV": 45, "1 eV": 49, "1.25 eV": 32, "1.5 eV": 25, "2 eV": 18, "3 eV": 11, "5 eV": 6.1}, "plasmonic_quality_−ε1/ε2_at_633_nm": 0.57, "colour_CIELAB": {"L*": 84, "a*": 1, "b*": 5, "C*": 5}, "sunlight_absorbed_by_an_opaque_piece_percent": 29, "daylight_through_a_10_nm_film_percent": 24, "width_of_hyperbolic_range_eV": 0.0, "absorption_of_a_small_sphere_in_water_um2_per_um3": {"400 to 700 nm": 19, "700 to 1350 nm": 3.2}, "mean_interband_ε2_from_800_to_2500_nm": 40}, "structure": {"cell": {"a": 2.783, "c": 46.043}, "sites": [["Pd", "3a", 0, 0, 0], ["Pt", "6c", 0, 0, 0.1933], ["Pt", "6c", 0, 0, 0.384], ["Zn", "6c", 0, 0, 0.0954]], "relaxed_in": "r²SCAN", "starting_structure": "a calculated one from the Alexandria database"}, "ground_state": {"method": "r²SCAN", "program": "dft", "energy_above_hull_meV_per_atom": 62, "magnetic_order": "none"}, "notes_on_the_results": {"notes": ["The free electrons' plasma energy is 6.45 eV (7.5 across c and 3.5 along c). The plasmon is given for light polarised across c, where the crystal conducts best. That polarisation's ε₁ first rises through zero at 4.68 eV, but with an ε₂ of 6.5 that is too damped to count as a plasmon. The lowest zero that is sharp, or has little loss, is the plasmon at 22.84 eV.", "For light polarised across c, the ε₂ of the transitions between bands is already over 1 at 0.3 eV, the lowest energy that is looked at, so no onset is given. A clear window, in which it stays under 1 just above the plasmon, is looked for only where the plasmon lies under 5 eV.", "At 633 nm, depending on the polarisation, it reflects 69% across c and 66% along c, a contrast of 2 points by the unrounded values.", "The absorption of a small sphere of it in water has no strong, clear peak between 0.5 and 5 eV, but rises to 70 μm² per μm³ by 5 eV. The sphere's plasmon needs ε₁ near −3.5 and a small ε₂.", "From 4.69 eV to 6.57 eV, ε₁ is negative for one polarisation and positive for another, and that is the widest of several such stretches. But to count as hyperbolic it has to be larger in size than ε₂ in both, and no such range is 0.05 eV wide. Within that stretch it comes nearest at 6.26 eV, where ε is 1.1 + 6.3i across c and −0.82 + 4.9i along c."]}, "run_times": {"this_property": ["r²SCAN single point with independent-particle optics (7 atoms, 625 k-points, 120 bands, k·p interpolation between the k-points): 1.7 min on 4 vCPUs (Intel Xeon)."]}}